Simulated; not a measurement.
{"formula": "Co8RuS8", "space_group": "Fm-3m", "property": "phonon spectrum", "method": {"name": "harmonic phonons by finite displacements in r²SCAN", "program": "The DFT code for the forces and phonopy 4.13 for the interpolation, with our own scripts for the force constants and sums", "known_error": "In our tests on crystals that r²SCAN makes magnetic metals, the highest optical frequency at Γ, without any longitudinal shift, was typically 4% from the measured one and at worst 19% (12 crystals), but it gave a stable ferromagnet (hcp Co) a large imaginary mode in two programs."}, "notes": ["The force constants are from frozen waves at 5 distinct wavevectors, on a superlattice that is at least 13 Å across.", "The k-mesh stands for a supercell 42 Å across, and not the 48 or more that we aim at in a metal, to keep within our limits on one calculation's memory and time.", "Its magnetic state has less symmetry than its space group, as has any distortion that comes with it, which can split modes, and where it makes two kinds of one named point, the softer is listed.", "The electrons are smeared by 0.15 eV, which weakens any anomaly that comes from the Fermi surface.", "The sums over the modes are given whether or not the crystal survives to each temperature, and leave out anharmonicity, thermal expansion, the electrons' part and the spins' part.", "The k-points can move a metal's low modes far: in our tests a denser mesh raised one by half in one metal, and made a large imaginary one real in another.", "The spectrum is that of this magnetic state, and weak moments that the real metal lacks could hide an instability.", "An instability that the Fermi surface causes between the calculated wavevectors could be missed, as could a weak one to a uniform strain.", "The Debye temperature is that of a Debye spectrum with the same mean frequency, and can lie far from the usual one, which rests on the sound waves.", "The dispersion's lines are in the reciprocal axes of the conventional cell, and run from Γ up to the wave that doubles the primitive cell. A point with * is interpolated, which is least sure for the lowest branches, and can make a real mode imaginary. The moments make some equivalent directions unlike. Each line is only one of those, and its indices don't say which.", "The remaining notes are on the crystal's structure and ground state.", "r²SCAN puts the magnetic metals Cr, Fe and Co too low in energy beside many of their compounds, so this crystal's energy above the hull may be too high."], "caution": "The crystal's structure or ground state is in some doubt; see the notes after the results.", "values": {"has_imaginary_modes": false, "highest_frequency_cm-1": 486, "optical_frequencies_at_gamma_cm-1": [134, 135, 136, 155, 155, 156, 169, 172, 173, 199, 203, 206, 233, 234, 236, 236, 237, 240, 242, 245, 249, 252, 252, 292, 316, 319, 320, 344, 344, 345, 345, 351, 351, 363, 368, 371, 373, 386, 389, 397, 398, 400, 418, 425, 425, 426, 428, 470], "frequencies_at_zone_boundary_cm-1": {"L": [96, 96, 108, 110, 140, 144, 146, 157, 159, 160, 175, 197, 197, 198, 200, 218, 220, 227, 234, 237, 241, 242, 244, 254, 256, 261, 268, 329, 335, 335, 337, 337, 343, 344, 352, 353, 355, 364, 364, 377, 379, 386, 390, 390, 396, 419, 424, 425, 426, 431, 486], "X": [98, 100, 118, 119, 121, 137, 142, 159, 161, 169, 169, 174, 201, 207, 209, 211, 214, 219, 226, 244, 244, 247, 253, 255, 260, 262, 263, 320, 322, 325, 333, 338, 351, 352, 353, 356, 357, 358, 362, 364, 384, 384, 385, 393, 396, 415, 426, 426, 430, 433, 486]}, "dispersion_cm-1": {"(ζ, 0, 0)": {"ζ = 0": [0, 0, 0, 134, 135, 136, 155, 155, 156, 169, 172, 173, 199, 203, 206, 233, 235, 236, 236, 237, 240, 242, 245, 249, 252, 252, 292, 316, 319, 320, 343, 344, 345, 345, 351, 351, 363, 368, 371, 373, 386, 389, 397, 398, 399, 418, 425, 425, 426, 429, 470], "ζ = 1/2*": [54, 57, 95, 129, 140, 141, 143, 144, 147, 173, 182, 183, 201, 206, 208, 221, 223, 226, 229, 239, 242, 243, 245, 253, 253, 256, 280, 322, 324, 327, 337, 338, 347, 350, 352, 357, 359, 363, 368, 373, 378, 385, 386, 397, 398, 414, 426, 427, 428, 429, 480], "ζ = 1": [98, 100, 118, 119, 121, 137, 142, 159, 161, 169, 169, 174, 201, 207, 209, 211, 214, 219, 226, 244, 244, 247, 253, 255, 260, 262, 263, 320, 322, 325, 333, 338, 351, 352, 353, 356, 357, 358, 362, 364, 384, 384, 385, 393, 396, 415, 426, 426, 430, 433, 486]}, "(ζ, ζ, 0)": {"ζ = 0": [0, 0, 0, 134, 135, 136, 155, 155, 156, 169, 172, 173, 199, 203, 206, 233, 235, 236, 236, 237, 240, 242, 245, 249, 252, 252, 292, 316, 319, 320, 343, 344, 345, 345, 351, 351, 363, 368, 371, 373, 386, 389, 397, 398, 399, 418, 425, 425, 426, 429, 470], "ζ = 1/2*": [81, 84, 122, 126, 128, 134, 144, 149, 153, 173, 174, 183, 201, 202, 204, 211, 219, 230, 233, 235, 236, 246, 249, 251, 259, 261, 266, 329, 331, 331, 337, 339, 346, 346, 350, 351, 360, 361, 366, 375, 380, 383, 389, 390, 396, 418, 422, 427, 428, 431, 483], "ζ = 1": [100, 104, 114, 120, 121, 137, 143, 156, 158, 166, 169, 174, 197, 205, 206, 215, 215, 221, 225, 242, 245, 250, 252, 253, 260, 262, 263, 322, 328, 334, 337, 339, 349, 350, 353, 354, 357, 367, 369, 370, 379, 382, 383, 397, 398, 417, 424, 428, 430, 431, 480]}, "(ζ, ζ, ζ)": {"ζ = 0": [0, 0, 0, 134, 135, 136, 155, 155, 156, 169, 172, 173, 199, 203, 206, 233, 235, 236, 236, 237, 240, 242, 245, 249, 252, 252, 292, 316, 319, 320, 343, 344, 345, 345, 351, 351, 363, 368, 371, 373, 386, 389, 397, 398, 399, 418, 425, 425, 426, 429, 470], "ζ = 1/4*": [55, 56, 88, 130, 130, 145, 146, 147, 149, 177, 179, 181, 202, 203, 206, 227, 227, 228, 235, 235, 238, 242, 244, 251, 254, 260, 281, 321, 324, 324, 342, 343, 345, 349, 352, 355, 358, 364, 366, 373, 385, 389, 390, 395, 397, 419, 423, 425, 427, 430, 479], "ζ = 1/2": [96, 96, 108, 110, 140, 144, 146, 157, 159, 160, 175, 197, 197, 198, 200, 218, 220, 227, 234, 237, 241, 242, 244, 254, 256, 261, 268, 329, 335, 335, 337, 337, 343, 344, 352, 353, 355, 364, 364, 377, 379, 386, 390, 390, 396, 419, 424, 425, 426, 431, 486]}}, "density_of_states": {"bin_width_cm-1": 25, "percent_of_modes": [0, 0, 1, 2, 4, 8, 5, 6, 8, 11, 8, 0, 2, 12, 12, 10, 4, 6, 0, 2]}, "mean_frequency_cm-1": 279, "mean_frequency_by_element_cm-1": {"Co": 238, "Ru": 190, "S": 331}, "debye_temperature_of_the_mean_frequency_K": 535, "widest_gap_cm-1": 36, "branch_groups": [{"branches": 27, "range_cm-1": [0, 292], "kinetic_energy_percent": {"Co": 69, "S": 21, "Ru": 10}}, {"branches": 18, "range_cm-1": [316, 400], "kinetic_energy_percent": {"S": 75, "Co": 24}}, {"branches": 5, "range_cm-1": [414, 434], "kinetic_energy_percent": {"S": 77, "Co": 23}}, {"branches": 1, "range_cm-1": [470, 486], "kinetic_energy_percent": {"S": 88, "Co": 12}}], "zero_point_energy_meV_per_atom": 51.9, "vibrational_free_energy_meV_per_atom": {"50 K": 52, "100 K": 50, "200 K": 41, "298 K": 23, "600 K": -73, "1000 K": -257}, "vibrational_entropy_J_per_K_mol_atoms": {"50 K": 0.9, "100 K": 4.5, "200 K": 13.9, "298 K": 21.7, "600 K": 37.7, "1000 K": 50.1}, "isochoric_heat_capacity_J_per_K_mol_atoms": {"50 K": 2.4, "100 K": 9.0, "200 K": 17.8, "298 K": 21.2, "600 K": 23.9, "1000 K": 24.6}, "isochoric_specific_heat_at_298_K_J_per_g_K": 0.435, "mean_on_site_force_constant_N_per_m": {"Co": 226, "Ru": 239, "S": 225}, "rms_displacement_along_one_axis_at_298_K_Å": {"Co": 0.065, "Ru": 0.057, "S": 0.066}, "rms_displacement_along_one_axis_at_0_K_Å": {"Co": 0.038, "Ru": 0.032, "S": 0.043}}, "structure": {"cell": {"a": 9.826}, "sites": [["Co", "32f", 0.3748, 0.3748, 0.3748], ["Ru", "4a", 0, 0, 0], ["S", "8c", 0.25, 0.25, 0.25], ["S", "24e", 0.2403, 0, 0]], "relaxed_in": "r²SCAN", "starting_structure": "a calculated one from the Materials Project"}, "ground_state": {"method": "r²SCAN", "program": "dft", "energy_above_hull_meV_per_atom": 17, "magnetic_order": "antiferromagnetic"}, "notes_on_the_results": {"notes": ["The zone's boundary is listed only where a wave doubles the cell. The softest mode there has 68% of its kinetic energy on Co and 32% on S, and moves the atoms mostly across the wavevector.", "The forces are those of its calculated antiferromagnetic order at 0 K.", "The remaining notes are on the crystal's structure and ground state.", "DFT often gives a metal weak moments that the real one lacks, so this one's may not be real.", "In its magnetic order, a distortion strains the crystal by up to 0.3%, which is averaged out in the structure that is given."]}, "run_times": {"this_property": ["r²SCAN single point, 68 runs (spin-polarised): from 64 s (34 atoms, 108 k-points) to 16 min (68 atoms, 54 k-points) on 16 vCPUs (Intel Xeon), summing to 9.4 h.", "phonopy, phonon spectrum and thermal properties from given force constants (17 atoms): 2 s on 4 vCPUs (AMD EPYC).", "phonopy, phonon density of states from given force constants (17 atoms): 1 s on 4 vCPUs (AMD EPYC).", "phonopy, phonon dispersion from given force constants (17 atoms): 1 s on 4 vCPUs (AMD EPYC).", "Together these used 151 vCPU-hours."]}}